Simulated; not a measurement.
{"reaction": "[AgCl]2 → 2 AgCl", "what": "Splitting the dimer of silver monochloride, in the gas", "about": "Each species is calculated as one uncharged molecule in vacuum, in its lowest form found, whatever its form in a real solid, liquid or vapour. Molecules are chosen to fill series, and some have never been made.", "series": ["Splitting the dimer of MCl, in the gas", "Splitting the dimer of AgZ, in the gas"], "method": {"program": "The DFT code, in Gaussian basis sets, with all electrons and scalar relativity (X2C).", "structures": "Shapes, conformers and spins were searched with the learned potential OrbMol-v2. The lowest few of each spin were then relaxed in PBE0-D3(BJ), which also gave the harmonic vibrations. That used x2c-TZVPPall on C and H, and the energies' basis on other atoms.", "energies": "Single points on those structures, each with a search for lower electronic states, in x2c-TZVPPall (quadruple zeta from K on) with added diffuse functions, and with no counterpoise correction. Open shells are unrestricted, and so is a singlet where that lowers it. Each species has the spin that is lowest in ωB97M-V, which is the main method. ωB97M(2) is a double hybrid. Its second-order term can fail badly for a partly filled d shell, above all in the first row.", "CCSD(T)": "On restricted Hartree–Fock orbitals, in x2c-TZVPPall, plus MP2's change on going to x2c-QZVPPall with added diffuse functions. Hf to Hg instead have cc-pwCVTZ-PP and cc-pwCVQZ-PP, with core potentials. The valence is correlated, with any shells just under it, and the rest is frozen. It isn't extrapolated to a complete basis.", "thermal_terms": "An ideal gas at 1 bar, of rigid rotors with PBE0-D3(BJ)'s unscaled harmonic vibrations. The entropy of modes under about 100 cm⁻¹ is damped by Grimme's formula. Only one conformer counts, so entropies and free energies of floppy molecules are rough. All the methods share these terms, and the spin–orbit shift.", "charges_and_bond_orders": "Intrinsic charges and spin populations come from the DFT code's own form of intrinsic atomic orbitals, and bond orders are Wiberg–Mayer indices in similar orbitals.", "spin_orbit_coupling": "Its shift is that of self-consistent two-component PBE0, in a triple-zeta basis with spin–orbit core potentials on heavy atoms. A light degenerate radical has its first-order lowering instead, and a free F, Cl or Br atom has its hydride's shift plus that lowering (an atom's from the DFT code's built-in PBE atom)."}, "check_against_measurements": "This reaction counts as unchecked, as the check had too few cases like it. On 20 measured enthalpies of splitting dimers (halides of Li, Na, K, Al, Ga, In, Sn and Fe, and Al2Me6), ωB97M-V is off by a mean of 5 kJ/mol (3.1%), and passes the marks that were set beforehand.", "check_of_the_search": "Of 139 random reactions that were searched again, with 2.5 times the effort and other random starts, 0 of 263 species and 2 of 32 saddles came out over 4 kJ/mol lower. The largest fall in a barrier was 41 kJ/mol (13%). The reaction enthalpies moved by a mean of 0.1 kJ/mol (0.04%). That leaves out 1 whose repeat hadn't ended.", "products_less_reactants": {"enthalpy_at_298_K_kJ_per_mol": {"ωB97M-V": 178.9, "PBE0-D3(BJ)": 173.2, "r²SCAN-D4": 184.5, "ωB97M(2)": 184.1, "CCSD(T)": 178.5}, "agreement": "The 5 values agree on its sign. They span 11 kJ/mol, or 6% of ωB97M-V's.", "its_parts_kJ_per_mol": {"ωB97M-V electronic energy": 180.8, "spin–orbit shift": 0.5, "PBE0-D3(BJ) zero-point energy": -1.9, "heating to 298 K": -0.5}, "PBE0-D3(BJ)_entropy_at_298_K_J_per_mol_K": 136, "ωB97M-V_Gibbs_energy_at_1_bar_kJ_per_mol": {"298 K": 138, "500 K": 109, "700 K": 81}, "D3(BJ)_dispersion's_part_of_PBE0's_value_kJ_per_mol": 10.6}, "ceilings_on_the_rate": {"method": "A rough ceiling, as no path was searched: the equilibrium constant, times the rate at which the two products would rejoin if every collision of hard spheres 5 Å across did so, and at most kT/h. A barrier to rejoining, a change of spin or the need to line up makes the real rate lower, perhaps by powers of ten. It's the forward rate alone, in the high-pressure limit, so a small molecule at a reactor's pressure can be far slower, and a surface far faster. The rates aren't checked against measurements, and an error of 10 kJ/mol changes one 8-fold at 300 °C. The methods share their entropies, whose error can be tenfold too, and isn't in the spread.", "200 °C": {"log10_of_the_rate_per_s": {"ωB97M-V": -3.1, "PBE0-D3(BJ)": -2.5, "r²SCAN-D4": -3.8, "ωB97M(2)": -3.7, "CCSD(T)": -3.1}, "spread_across_methods_in_powers_of_ten": 1.2, "in_ωB97M-V": {"set_by": "the products' parting", "ΔH_kJ_per_mol": 177, "log10_of_the_prefactor_of_exp(−ΔH/RT)_per_s": 16.4}}, "300 °C": {"log10_of_the_rate_per_s": {"ωB97M-V": 0.3, "PBE0-D3(BJ)": 0.8, "r²SCAN-D4": -0.2, "ωB97M(2)": -0.2, "CCSD(T)": 0.3}, "spread_across_methods_in_powers_of_ten": 1.0, "in_ωB97M-V": {"set_by": "the products' parting", "ΔH_kJ_per_mol": 177, "log10_of_the_prefactor_of_exp(−ΔH/RT)_per_s": 16.4}}, "400 °C": {"log10_of_the_rate_per_s": {"ωB97M-V": 2.7, "PBE0-D3(BJ)": 3.2, "r²SCAN-D4": 2.3, "ωB97M(2)": 2.3, "CCSD(T)": 2.7}, "spread_across_methods_in_powers_of_ten": 0.9, "in_ωB97M-V": {"set_by": "the products' parting", "ΔH_kJ_per_mol": 176, "log10_of_the_prefactor_of_exp(−ΔH/RT)_per_s": 16.3}}}, "species": [{"species": "[AgCl]2", "name": "silver monochloride dimer", "formula": "Ag2Cl2", "spin": "singlet", "spins_tried": ["singlet", "quintet"], "starts_relaxed": {"by the learned potential": 54, "by DFT, until clearly higher": 3}, "in_PBE0-D3(BJ)": {"bonds_to_the_centre": [{"ligand": "Cl", "count": 2, "binds": "bridging", "distances_Å": {"Ag–Cl": [2.486, 2.491]}, "sum_of_those_bonds'_orders": 0.65, "ligand's_intrinsic_charge_e": -0.64}], "angles_degrees": {"Cl–Ag–Cl": [111]}, "distance_between_the_centres_Å": 2.805, "bond_order_between_the_centres": 0.03, "centre's_charge_e": {"intrinsic": 0.64, "Bader": 0.57}, "dipole_moment_D": 0.02, "highest_filled_level_eV": -7.43, "orbital_gap_eV": 4.94, "zero_point_energy_kJ_per_mol": 5.9, "entropy_at_298_K_J_per_mol_K": 356, "strongest_harmonic_infrared_bands_[cm⁻¹,km/mol]": [[153, 38], [253, 49]], "atoms_Å": "Ag 0.000 0.000 0.000; Cl 2.434 0.189 0.495; Ag 1.383 2.428 0.244; Cl -1.049 2.243 -0.249"}}, {"species": "AgCl", "name": "silver monochloride", "formula": "AgCl", "spin": "singlet", "spins_tried": ["singlet", "triplet"], "starts_relaxed": {"by the learned potential": 14, "by DFT, until clearly higher": 2}, "in_PBE0-D3(BJ)": {"bonds_to_the_centre": [{"ligand": "Cl", "count": 1, "distances_Å": {"Ag–Cl": 2.289}, "bond_order": 0.68, "relaxed_force_constant_N_per_m": 175, "ligand's_intrinsic_charge_e": -0.62}], "centre's_charge_e": {"intrinsic": 0.62, "Bader": 0.56}, "dipole_moment_D": 5.67, "highest_filled_level_eV": -7.58, "orbital_gap_eV": 4.43, "zero_point_energy_kJ_per_mol": 2.0, "entropy_at_298_K_J_per_mol_K": 246, "strongest_harmonic_infrared_bands_[cm⁻¹,km/mol]": [[333, 19]], "atoms_Å": "Ag 0.000 0.000 0.000; Cl 0.054 0.846 2.126"}}], "notes_on_the_results": {"remarks": ["The dimer is bridged by 2 Cl."]}, "run_times": ["search over shapes, conformers and spins, with the learned potential OrbMol-v2, 2 runs (2 to 4 atoms): 14 to 32 s each on 4 vCPUs (AMD EPYC).", "PBE0-D3(BJ) relaxations and vibrations, in the DFT code (4 atoms): 360 s on 8 vCPUs (AMD EPYC).", "single points in four functionals, with PBE0's charges and bond orders, in the DFT code, 2 runs (2 to 4 atoms): 43 to 139 s each on 4 vCPUs (AMD EPYC).", "PBE0-D3(BJ) relaxations and vibrations, in the DFT code (2 atoms): 98 s on 4 vCPUs (AMD EPYC).", "PBE0 single points without and with spin–orbit coupling, in the DFT code, 2 runs (2 to 4 atoms): 7 to 11 s each on 4 vCPUs (AMD EPYC).", "CCSD(T) in a triple-zeta basis, and MP2 in a quadruple-zeta one, in the DFT code (4 atoms): 80 s on 8 vCPUs (AMD EPYC).", "CCSD(T) in a triple-zeta basis, and MP2 in a quadruple-zeta one, in the DFT code (2 atoms): 10 s on 4 vCPUs (AMD EPYC)."]}